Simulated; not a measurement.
{"formula": "Nb2W3B2", "space_group": "C2/m", "property": "plasma frequency and Fermi velocity", "method": {"name": "r²SCAN", "program": "The DFT code and BoltzTraP2 26.3.1", "known_error": "In our tests on 28 metals, its plasma frequencies missed the measured ones by 13% in the median and were mostly too high, most of all in the magnets Fe and FeSn, at 1.7 and 2.6 times the measured."}, "notes": ["BoltzTraP2 interpolated the bands from 4537 irreducible k-points. The sums over the Fermi surface are at 300 K, without spin–orbit coupling. The plasma frequency is Drude's, unscreened. All electrons are taken to have one mean free path λ, which isn't calculated. Correlations that make electrons heavier are left out."], "values": {"plasma_frequency_eV": 3.7, "rms_fermi_velocity_1e5_m_per_s": 4.55, "resistivity_times_mean_free_path_1e-16_ohm_m2": 18.1, "lowest_plasma_frequency_eV": 3.49, "highest_plasma_frequency_eV": 4.04, "resistivity_times_mean_free_path_along_best_axis_1e-16_ohm_m2": 15.8, "resistivity_times_mean_free_path_along_worst_axis_1e-16_ohm_m2": 20.1}, "structure": {"cell": {"a": 9.585, "b": 3.217, "c": 6.194, "beta": 97.13}, "sites": [["Nb", "4i", 0.3703, 0, 0.6381], ["W", "2a", 0, 0, 0], ["W", "4i", 0.3182, 0, 0.1604], ["B", "4i", 0.0598, 0, 0.6254]], "relaxed_in": "r²SCAN", "starting_structure": "a calculated one from the Alexandria database"}, "ground_state": {"method": "r²SCAN", "program": "dft", "energy_above_hull_meV_per_atom": 106, "magnetic_order": "none"}, "notes_on_the_results": {"notes": ["The plasma frequency is 4.04 eV at 17° from c, 3.55 along b and 3.49 at 17° from the normal to the bc plane, with a root mean square of 3.70. On their own k-mesh, these sums have 0.34 states per eV and atom at the Fermi level.", "The resistivity times λ is 15.8 × 10⁻¹⁶ Ω m² at 20° from c, 18.9 along b and 20.1 at 8° from [101], with a harmonic mean of 18.1."]}, "run_times": {"this_property": ["r²SCAN single point with band energies, 9 runs (7 atoms, 480 k-points): from 5 s (bands at 320 k-points) to 34 s (bands at 1,512 k-points) on 16 vCPUs, summing to 1.8 min.", "BoltzTraP2, band interpolation and Boltzmann transport, 3 runs (7 atoms, 5 bands): from 4 s (218 irreducible k-points) to 11 s (1,640 irreducible k-points) on 4 vCPUs (Intel Xeon), summing to 21 s.", "BoltzTraP2, band interpolation and Boltzmann transport (7 atoms, 5 bands, 4,537 irreducible k-points): 52 s on 32 vCPUs (Intel Xeon).", "Together these used 58 vCPU-minutes."]}}